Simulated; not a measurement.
{"formula": "Ti6BN3", "space_group": "P2_1/m", "property": "plasma frequency and Fermi velocity", "method": {"name": "r²SCAN", "program": "The DFT code and BoltzTraP2 26.3.1", "known_error": "In our tests on 28 metals, its plasma frequencies missed the measured ones by 13% in the median and were mostly too high, most of all in the magnets Fe and FeSn, at 1.7 and 2.6 times the measured."}, "notes": ["BoltzTraP2 interpolated the bands from 1892 irreducible k-points. The sums over the Fermi surface are at 300 K, without spin–orbit coupling. The plasma frequency is Drude's, unscreened. All electrons are taken to have one mean free path λ, which isn't calculated. Correlations that make electrons heavier are left out."], "structure": {"cell": {"a": 9.009, "b": 3.004, "c": 9.327, "beta": 115.51}, "sites": [["Ti", "2e", 0.0415, 0.25, 0.3988], ["Ti", "2e", 0.254, 0.25, 0.7703], ["Ti", "2e", 0.4174, 0.25, 0.5749], ["Ti", "2e", 0.437, 0.25, 0.1166], ["Ti", "2e", 0.7688, 0.25, 0.7272], ["Ti", "2e", 0.8923, 0.25, 0.0662], ["B", "2e", 0.7838, 0.25, 0.4326], ["N", "2e", 0.0242, 0.25, 0.773], ["N", "2e", 0.4089, 0.25, 0.3413], ["N", "2e", 0.6552, 0.25, 0.062]], "relaxed_in": "r²SCAN", "starting_structure": "a calculated one from the Alexandria database"}, "values": {"plasma_frequency_eV": 2.15, "rms_fermi_velocity_1e5_m_per_s": 2.01, "resistivity_times_mean_free_path_1e-16_ohm_m2": 23.7, "lowest_plasma_frequency_eV": 1.37, "highest_plasma_frequency_eV": 3.03, "resistivity_times_mean_free_path_along_best_axis_1e-16_ohm_m2": 13.1, "resistivity_times_mean_free_path_along_worst_axis_1e-16_ohm_m2": 49.7}, "ground_state": {"method": "r²SCAN", "program": "dft", "energy_above_hull_meV_per_atom": 98, "magnetic_order": "none"}, "notes_on_the_results": {"notes": ["The plasma frequency is 3.03 eV along b, 1.68 at 2° from the normal to the bc plane and 1.37 at 2° from c, with a root mean square of 2.15. On their own k-mesh, these sums have 0.50 states per eV and atom at the Fermi level.", "The resistivity times λ is 13.1 × 10⁻¹⁶ Ω m² along b, 32.9 at 4° from the normal to the bc plane and 49.7 at 4° from c, with a harmonic mean of 23.7."]}, "run_times": {"this_property": ["r²SCAN single point with band energies, 8 runs (20 atoms, 210 k-points): from 18 s (bands at 95 k-points) to 52 s (bands at 946 k-points) on 16 vCPUs (AMD EPYC), summing to 5.4 min.", "BoltzTraP2, band interpolation and Boltzmann transport, 4 runs (20 atoms, 11 bands): from 4 s (95 irreducible k-points) to 22 s (1,892 irreducible k-points) on 4 vCPUs (AMD EPYC), summing to 37 s.", "Together these used 89 vCPU-minutes."]}}